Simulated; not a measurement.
{"formula": "ZnInGaO4", "space_group": "Cmcm", "property": "Bader charges", "method": {"name": "r²SCAN, with Bader's analysis of the density", "program": "our DFT code", "known_error": "In our tests on over 100 crystals, our DFT code's and VASP's mean charges of an element differed by 0.01 e in the median, and by about 0.3 e at most, in perchlorates, where our DFT code's match a calculation with all the electrons."}, "notes": ["A Bader charge is not an oxidation state: in a salt it's usually smaller, and in an alloy it also counts how the atoms share the space.", "Our own script averages the atoms' charges, and gives any maximum of the density on a bond between two like atoms of a non-metal or metalloid to those atoms.", "The remaining notes are on the crystal's structure and ground state.", "The gap of an oxide of Zn, Cd, In or tetravalent Sn in r²SCAN is often half the real one."], "caution": "The crystal's structure or ground state is in some doubt; see the notes after the results.", "values": {"mean_charges_e": {"Zn": 1.3, "In": 1.99, "Ga": 1.91, "O": -1.3}, "mean_basin_volumes_Å3": {"Zn": 10.6, "In": 11.4, "Ga": 8.7, "O": 13.1}}, "structure": {"cell": {"a": 5.797, "b": 8.96, "c": 6.419}, "sites": [["Zn", "4c", 0, 0.3383, 0.25], ["In", "4a", 0, 0, 0], ["Ga", "4c", 0, 0.6536, 0.25], ["O", "8f", 0, 0.2367, 0.5119], ["O", "8g", 0.2389, 0.5086, 0.25]], "relaxed_in": "r²SCAN", "starting_structure": "a calculated one from the Alexandria database"}, "ground_state": {"method": "r²SCAN", "program": "our DFT code", "energy_above_hull_meV_per_atom": 62, "magnetic_order": "none"}, "notes_on_the_results": {"notes": ["The remaining notes are on the crystal's structure and ground state.", "Another structure of this formula, one from the Materials Project in space group R3m, lies 40 meV per atom below the crystal."]}, "run_times": {"this_property": ["Our DFT code, r²SCAN single point with Bader charges (14 atoms, 240 k-points): 18 s on 4 vCPUs (AMD EPYC)."]}}